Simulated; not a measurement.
{"formula": "V3RhAu", "space_group": "I4mm", "property": "electric field gradients and quadrupole couplings", "method": {"name": "r²SCAN", "program": "dft", "known_error": "These runs use the DFT code's usual PAW data, as the ground state did."}, "notes": ["The gradients are for atoms at rest. Vzz is the tensor's principal value of largest size. A coupling is the size of eQVzz/h, for the isotope's tabulated quadrupole moment Q (Stone, IAEA, INDC(NDS)-0833, 2021). A site's number counts its element's sites in the structure's order.", "Spin–orbit coupling is left out, which can move the gradients at and beside Au. In our tests it moved some heavy elements' by next to nothing, and Bi's in Bi₂Se₃ by over half.", "The gradients are those of the magnetic state, whose order, uneven filling of the orbitals or slight distortion can give a site a gradient or an asymmetry that the structure's symmetry forbids. Where it makes a site's atoms differ, the largest is given. An NQR line leaves out the hyperfine field of that order, which would split it."], "caution": "Some of these results are doubtful; see the notes after them.", "values": {"sites": {"V1": {"Vzz_1e21_V_per_m2": 1.98, "asymmetry": 0.05, "isotope": "51V", "quadrupole_coupling_size_MHz": 2.49, "highest_NQR_line_MHz": 0.533}, "V2": {"Vzz_1e21_V_per_m2": 0.81, "asymmetry": 0.02, "isotope": "51V", "quadrupole_coupling_size_MHz": 1.02, "highest_NQR_line_MHz": 0.219}, "V3": {"Vzz_1e21_V_per_m2": 3.47, "asymmetry": 0.02, "isotope": "51V", "quadrupole_coupling_size_MHz": 4.37, "highest_NQR_line_MHz": 0.936}, "Rh": {"Vzz_1e21_V_per_m2": -7.95, "asymmetry": 0.01}, "Au": {"Vzz_1e21_V_per_m2": -15.7, "asymmetry": 0.01, "Vzz_axis": "along c (towards a neighbouring V)", "isotope": "197Au", "quadrupole_coupling_size_MHz": 208, "highest_NQR_line_MHz": 104}}}, "structure": {"cell": {"a": 3.034, "c": 15.473}, "sites": [["V", "2a", 0, 0, 0], ["V", "2a", 0, 0, 0.1844], ["V", "2a", 0, 0, 0.5859], ["Rh", "2a", 0, 0, 0.7669], ["Au", "2a", 0, 0, 0.3926]], "relaxed_in": "r²SCAN", "starting_structure": "a calculated one from the Open Quantum Materials Database"}, "ground_state": {"method": "r²SCAN", "program": "dft", "energy_above_hull_meV_per_atom": 96, "magnetic_order": "antiferromagnetic", "kind_of_order_is_decided_in_this_method": false}, "notes_on_the_results": {"notes": ["By Löwdin's projections in the DFT code, Au's d orbitals hold 9.62 electrons, and dxy + dx²−y² − (dxz + dyz)/2 − dz² is +0.03, with z along the axis of Vzz. These counts move charge from anions to cations, so they compare only between sites with like neighbours, and to about 0.03 electron. A positive imbalance makes Vzz more positive, but uneven p orbitals, which aren't counted, often outweigh it.", "The gradient at Au is less sure than the known error says. Those of linear gold(I) were 11 to 38% too small, and those of square-planar gold(III) up to 1.9 mm/s off, most of all where the measured one is near zero.", "At V1, V2, V3 and Rh, a coarser mesh of k-points may change the gradient by up to a quarter, or by 0.04 × 10²¹ V/m² where it is small.", "The remaining notes are on the crystal's structure and ground state.", "The magnetic order is undecided, since the lowest states are too close to rank with confidence. DFT often gives a metal weak moments that the real one lacks, so this one's may not be real."]}, "run_times": {"this_property": ["r²SCAN single point with electric field gradients (10 atoms, 2,880 k-points, spin-polarised): 3.5 min on 16 vCPUs (Intel Xeon).", "r²SCAN single point with electric field gradients on a coarser k-mesh as a check (10 atoms, 1,350 k-points, spin-polarised): 2.8 min on 16 vCPUs (Intel Xeon).", "r²SCAN single point (10 atoms, 800 k-points, spin-polarised): 80 s on 16 vCPUs (AMD EPYC).", "Together these used 2.0 vCPU-hours."]}}